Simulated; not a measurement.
{"property": "XPS core-level shifts at a defect", "host": "zinc-blende InP", "formula": "InP", "space_group": "F-43m", "defect": "Sn on a site of In next to an interstitial H", "symbol": "Sn_In–H_i(0)", "charge": 0, "series": ["Core-level shifts of Sn in zinc-blende InP", "Core-level shifts of the host's atoms around a guest on a site of In next to an interstitial H in zinc-blende InP"], "method": "Every value is calculated by DFT, and not measured, in the plane-wave PAW program VASP 6.6.1. The cell has 216 sites, on a lattice from r²SCAN in our DFT code, with one mean-value k-point, a cutoff of 320 eV and the PAW files H, In, P_GW and Sn_d. The start is the lowest state of this charge in an earlier search of many sites, shapes and spins, in r²SCAN and HSE06. Its relaxation is in the meta-GGA r²SCAN, as a closed shell. That state's bonds, charges and core levels are used to choose at most three atoms, within 5.5 Å of the defect. On that structure, r²SCAN, the screened hybrid HSE06 and the GGA PBEsol give each one's binding energy as the difference of two total energies (ΔSCF), without and with a whole core hole. Its electron leaves the cell, the valence electrons relax, and the atoms and the other core electrons are held. The hole has no spin, and there is no spin–orbit coupling. Such an energy holds a constant of the PAW file, so only its shift is given, from a reference in the same supercell. Our own code aligns each cell with the perfect one by its far atoms' core levels, and takes out the potential of a charged defect's images, as Kumagai and Oba's point charges (Phys. Rev. B 89, 195205) in the crystal's calculated static permittivity. Bader charges are from critic2, with the smooth valence density summed in the whole density's basins, so they can differ from all-electron ones. The warm-ups start from neutral atoms' density, which in a charged cell draws a harmless warning from VASP's mixer (BRMIX).", "definitions": "A positive shift is to a higher binding energy. It's that between two peaks of one sample, with one Fermi level, in the limit of few defects. A defect that moves the Fermi level also moves all the peaks together, which isn't counted. A charged defect's own potential is counted, with no screening by free carriers or by a nearby defect of the other sign. The initial-state part is from the Kohn–Sham core level in the ground state, and the screening part is the rest, which is negative where the electrons screen the hole better than at the reference. The final state is the one that an SCF with a closed shell reached, and there are no satellites, widths or intensities. Few atoms lie beside a dilute defect, so a shift doesn't show that its peak could be seen. A small v is a vacancy.", "lab_check": "This method missed its lab check, whose mark was a mean miss of 25%. On 36 shifts of a host's atom with one or two known bonds changed, r²SCAN's mean miss was 0.63 eV, or 56% of the measured shifts' mean size (59% in HSE06 and 52% in PBEsol). Of the 34 that were measured at 0.3 eV or more, it gave 33 the right sign and 1 almost no shift, but it gave the smaller shift of Si–H in silicon the wrong sign. All are lines of O, C, Si, Ge or As, so no metal's line was checked, and none was measured at a lone defect in a bulk crystal. They are of the same bond at a surface, at an interface or in a film, where its strain, screening and charge differ. Our shift was too large in 13 of the 14 where our defect was charged (mostly O–H), and too small in 15 of the 22 where it was neutral. On 6 shifts between two forms of a guest, mostly in heavily doped or implanted samples, r²SCAN's mean miss was 2.55 eV (89%), with every sign right. Most of that miss is from two shifts in SiO₂ between forms of opposite charge, which it made about 2.5 times too large.", "known_error": "In our tests in r²SCAN, a cell about twice as large moved 35 shifts at 16 charged defects by a mean 0.02 eV (1.5% of their mean size) and at most 0.08, and 12 shifts at 6 neutral ones by a mean 0.04 eV (6%) and at most 0.15, at a deep defect in silicon. A cutoff of 600 eV with harder PAW files for the light elements moved 20 shifts by a mean 0.01 eV (0.7%). Like atoms' core levels in the perfect cells differ by up to 0.04 eV, and mostly by under 0.01, so a shift of under 0.1 eV means little. Searching 61 defects again, with three times the random moves, found a lower state at 7 of their 183 stable charges (4%).", "notes": ["H has no core level.", "With one k-point, atoms that should be alike beside a deep defect in silicon can differ in their places and shifts, and the most shifted of them is the one given. This host's narrow gap probably gives it the same error.", "In our tests on a few gas molecules, the frozen core of this PAW file for P made P 2p shifts about 8% larger than all-electron ΔSCF's in PySCF."], "lines": [{"line": "Sn 3d", "atom": "Sn1", "which": "the defect's own Sn", "neighbours_in_r²SCAN": "4 P at 2.61 to 3.11 Å", "Bader_charge_in_r²SCAN_e": 0.69, "against": "the line of Sn_In(+1) in the same crystal", "shift_eV": {"r²SCAN": -1.25, "HSE06": -1.27, "PBEsol": -1.13}, "agreement_between_methods": "The three methods agree on the sign. They span 0.14 eV, or 12% of their mean size.", "parts_in_r²SCAN_eV": {"initial_state": -1.29, "screening": 0.04}, "alignment_and_images_included_in_r²SCAN_eV": -0.17, "reference_sites_in_r²SCAN": [{"neighbours": "4 P at 2.53 Å", "Bader_charge_e": 1.01}]}, {"line": "P 2p", "atom": "P3", "which": "a P that is bonded to H, and is on or near a site of its own, 1.4 Å from the nearest part of the defect", "neighbours_in_r²SCAN": "1 H at 1.44 Å, 3 In at 2.55 Å and 1 Sn at 3.11 Å", "Bader_charge_in_r²SCAN_e": -0.13, "against": "the line of P in the perfect crystal", "shift_eV": {"r²SCAN": 0.26, "HSE06": 0.26, "PBEsol": 0.21}, "agreement_between_methods": "The three methods agree on the sign. They span 0.05 eV, or 21% of their mean size.", "parts_in_r²SCAN_eV": {"initial_state": 0.05, "screening": 0.21}, "alignment_and_images_included_in_r²SCAN_eV": 0.03, "reference_sites_in_r²SCAN": [{"neighbours": "4 In at 2.56 Å", "Bader_charge_e": -0.82}]}], "structure_in_r²SCAN": {"shape": "One Sn lies on a 4-fold site of In, with 4 P at 2.61 to 3.11 Å. One H lies between the sites, with 1 P at 1.44 Å. Those two atoms are 4.55 Å apart.", "largest_force_eV_per_Å": 0.02, "triplet_above_the_closed_shell_at_this_structure_and_k_point_eV": 1.53, "nearest_and_most_shifted_atoms": {"columns": "atom, x, y and z (Å from the defect's middle), Bader charge (e), and initial-state shift (eV; In 3d, P 2p and Sn 3d) from its own site in the perfect crystal, or for one of the defect's own atoms from its reference. The initial-state shifts of In are rough here, with the d shell frozen, which has moved them by up to 0.6 eV, or more than their size", "rows": ["Sn1 1.317 1.310 -1.309 +0.69 -1.29", "H2 -1.317 -1.310 1.310 -0.51 –", "P3 -0.483 -0.481 0.481 -0.13 +0.05", "P4 2.946 2.946 -0.093 -0.85 +0.04", "P5 2.946 0.094 -2.945 -0.85 +0.04", "P6 0.098 2.942 -2.942 -0.85 +0.04", "P7 -3.021 -3.023 -0.008 -0.81 -0.06", "P8 -3.021 0.008 3.024 -0.81 -0.06", "P9 0.013 -3.024 3.025 -0.81 -0.06", "In10 -1.572 1.549 1.573 +0.81 -0.04", "In11 -1.572 -1.572 -1.550 +0.81 -0.04", "In12 1.549 -1.571 1.572 +0.82 -0.03", "In13 -4.432 -1.479 1.479 +0.83 +0.02", "In14 -1.477 -4.433 1.480 +0.83 +0.02", "In15 -1.477 -1.480 4.434 +0.83 +0.02", "In16 4.423 -1.431 -1.506 +0.82 +0.04", "P17 0.023 2.977 2.944 -0.82 +0.06", "P18 0.023 -2.944 -2.977 -0.82 +0.06", "In19 -4.479 -4.481 -1.485 +0.81 -0.09", "In20 -4.479 1.485 4.481 +0.81 -0.09", "In21 1.488 -4.482 4.482 +0.82 -0.09"]}, "references": {"Sn_In(+1)": "One Sn lies on a 4-fold site of In, with 4 P at 2.53 Å."}, "primitive_cell_Å": ["2.9534 -2.9534 0.0000", "-2.9534 0.0000 -2.9533", "2.9534 2.9534 0.0000"], "supercell_matrix": [[-3, -6, -3], [-3, 0, 3], [-3, 0, -3]], "nearest_image_Å": 17.7}, "run_times": ["r²SCAN relaxation in VASP, with core levels and a triplet's single point, 2 runs (216 to 217 atoms): 741 to 2,652 s each on 16 vCPUs (AMD EPYC, Intel Xeon).", "r²SCAN relaxation of the perfect cell in VASP, with core levels (216 atoms): 286 s on 16 vCPUs (Intel Xeon).", "r²SCAN single point in VASP, and its Bader charges in critic2, 3 runs (216 to 217 atoms): 378 to 501 s each on 16 vCPUs (AMD EPYC, Intel Xeon).", "r²SCAN single points without a core hole and with each, in VASP, from a semilocal warm-up, 3 runs (216 to 217 atoms): 763 to 1,655 s each on 16 vCPUs (AMD EPYC).", "HSE06 single point without a core hole, in VASP, from a semilocal warm-up, 3 runs (216 to 217 atoms): 1,515 to 2,159 s each on 16 vCPUs (AMD EPYC, Intel Xeon).", "HSE06 single point with a core hole, in VASP, from a semilocal warm-up, 4 runs (216 to 217 atoms): 2,015 to 2,738 s each on 16 vCPUs (AMD EPYC, Intel Xeon).", "PBEsol single points without a core hole and with each, in VASP, from a semilocal warm-up, 3 runs (216 to 217 atoms): 291 to 584 s each on 16 vCPUs (AMD EPYC).", "PBEsol single point without a core hole, in VASP, from a semilocal warm-up (216 atoms): 126 s on 16 vCPUs (Intel Xeon)."]}